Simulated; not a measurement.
{"formula": "LaLuO3", "space_group": "Pnma", "property": "effective masses", "method": {"name": "r²SCAN without spin–orbit coupling or phonons, as the bare bands' conductivity masses, averaged over each edge's carriers at 300 K", "program": "The DFT code and BoltzTraP2 26.3.1", "known_error": "In our tests against HSE06 with spin–orbit coupling, r²SCAN's mean masses were 8% off for the electrons of 12 semiconductors and 13% off for the holes of nine, which were mostly too light."}, "notes": ["A carrier's mass is the harmonic mean over directions.", "The distance to the next band is the least at one k-point, among the states within 0.1 eV of the edge.", "r²SCAN puts lutetium's filled 4f level too high, so it may form the valence top here or mix into it, where a real crystal's doesn't.", "The remaining notes are on the crystal's structure and ground state.", "The gap in r²SCAN is typically 20 to 30% too narrow, by our tests."], "values": {"electron_mass_mₑ": 3.0, "electron_masses_by_direction_mₑ": {"along a": 2.2, "along b": 2.3, "along c": 8.7}, "electron_density_of_states_mass_mₑ": 3.3, "effective_density_of_conduction_states_at_300_K_per_cm3": 1.5e+20, "conduction_bottom_at": "Γ", "distance_to_the_next_conduction_band_eV": 0.12, "hole_mass_mₑ": 2.0, "hole_masses_by_direction_mₑ": {"along a": 1.4, "along b": 2.3, "along c": 2.7}, "hole_density_of_states_mass_mₑ": 3.0, "effective_density_of_valence_states_at_300_K_per_cm3": 1.3e+20, "valence_top_at": "Γ", "distance_to_the_next_valence_band_eV": 0.0}, "structure": {"cell": {"a": 6.007, "b": 8.373, "c": 5.819}, "sites": [["La", "4c", 0.049, 0.25, 0.4856], ["Lu", "4a", 0, 0, 0], ["O", "4c", 0.4496, 0.25, 0.6199], ["O", "8d", 0.1964, 0.5637, 0.6947]], "relaxed_in": "r²SCAN", "starting_structure": "a calculated one from the Materials Project"}, "ground_state": {"method": "r²SCAN", "program": "dft", "energy_above_hull_meV_per_atom": 0, "magnetic_order": "none"}, "run_times": {"this_property": ["r²SCAN single point with band energies, 5 runs (20 atoms, 36 k-points): from 8 s (bands at 45 k-points) to 73 s (bands at 320 k-points) on 16 vCPUs, summing to 3.7 min.", "r²SCAN single point with band energies (20 atoms, 36 k-points, bands at 22 k-points): 22 s on 4 vCPUs (AMD EPYC).", "BoltzTraP2, band interpolation and Boltzmann transport (20 atoms, 16 bands, 552 irreducible k-points): 21 s on 4 vCPUs (AMD EPYC).", "Together these used 63 vCPU-minutes."]}}